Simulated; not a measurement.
{"formula": "Sr3Ir2Sn4", "space_group": "C2/m", "property": "Mössbauer parameters", "of": {"nucleus": "193Ir"}, "method": {"name": "r²SCAN", "program": "dft", "known_error": "These runs use's own PAW data, which differ from the ground state's."}, "notes": ["Spin–orbit coupling is left out, which can move the gradients at and beside Ir and Sn. In our tests it moved some heavy elements' by next to nothing, and Bi's in Bi₂Se₃ by over half."], "structure": {"cell": {"a": 11.948, "b": 4.727, "c": 8.961, "beta": 104.25}, "sites": [["Sr", "2a", 0, 0, 0], ["Sr", "4i", 0.388, 0, 0.3084], ["Ir", "4i", 0.3009, 0, 0.6267], ["Sn", "4i", 0.11, 0, 0.402], ["Sn", "4i", 0.2855, 0, 0.9138]], "relaxed_in": "r²SCAN", "starting_structure": "a calculated one from the Alexandria database"}, "values": {"sites": {"Ir": {"isomer_shift_mm_per_s": -0.48, "quadrupole_splitting_mm_per_s": 1.5, "Vzz_1e21_V_per_m2": 9.14, "asymmetry": 0.63, "Vzz_axis": "towards a neighbouring Sn"}}}, "ground_state": {"method": "r²SCAN", "program": "dft", "energy_above_hull_meV_per_atom": 48, "magnetic_order": "none"}, "notes_on_the_results": {"notes": ["The parameters are for atoms at rest. Velocities are for the γ ray of 73 keV. The splitting has the sign of eQVzz, for the ground level's tabulated quadrupole moment Q of +751 mb (Stone, IAEA, INDC(NDS)-0833, 2021).", "By Löwdin's projections in the DFT code, Ir's d orbitals hold 8.20 electrons, and dxy + dx²−y² − (dxz + dyz)/2 − dz² is +0.09, with z along the axis of Vzz. These counts move charge from anions to cations, so they compare only between sites with like neighbours, and to about 0.03 electron. A positive imbalance makes Vzz more positive, but uneven p orbitals, which aren't counted, often outweigh it.", "The isomer shift is against Ir metal, from the density at the nucleus by a straight line that is fitted to the measured shifts of 7 sites. So few sites make the known error itself unsure, and five of them are complex ions, which we calculated in salts of our own choice."]}, "run_times": {"this_property": ["r²SCAN single point with electric field gradients (9 atoms, 1,728 k-points): 1.8 min on 16 vCPUs (Intel Xeon).", "r²SCAN single point with electric field gradients on a coarser k-mesh as a check (9 atoms, 810 k-points): 2.7 min on 4 vCPUs (Intel Xeon).", "r²SCAN single point (9 atoms, 432 k-points): 11 s on 16 vCPUs (AMD EPYC).", "Together these used 42 vCPU-minutes."]}}